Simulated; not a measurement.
{"formula": "Sn2OF2", "space_group": "C2/m", "property": "Bader charges", "method": {"name": "r²SCAN+rVV10, with Bader's analysis of the density", "program": "our DFT code", "known_error": "In our tests on over 100 crystals, our DFT code's and VASP's mean charges of an element differed by 0.01 e in the median, and by about 0.3 e at most, in perchlorates, where our DFT code's match a calculation with all the electrons."}, "notes": ["A Bader charge is not an oxidation state: in a salt it's usually smaller, and in an alloy it also counts how the atoms share the space.", "Our own script averages the atoms' charges, and gives any maximum of the density on a bond between two like atoms of a non-metal or metalloid to those atoms.", "The values leave out spin–orbit coupling.", "The remaining notes are on the crystal's structure and ground state.", "A crystal with this formula and space group has been made, but this one began from another, predicted structure, and needn't have the same arrangement of atoms.", "The gap in r²SCAN+rVV10 is typically 20 to 30% too narrow, by our tests."], "caution": "The crystal's structure or ground state is in some doubt; see the notes after the results.", "structure": {"cell": {"a": 11.638, "b": 4.373, "c": 8.321, "beta": 121.82}, "sites": [["Sn", "4i", 0.0711, 0, 0.3683], ["Sn", "4i", 0.3129, 0, 0.8766], ["O", "4i", 0.1208, 0, 0.6482], ["F", "4i", 0.2352, 0, 0.0686], ["F", "4i", 0.3542, 0, 0.5553]], "relaxed_in": "r²SCAN+rVV10", "starting_structure": "a calculated one from the Alexandria database"}, "values": {"mean_charges_e": {"Sn": 1.48, "O": -1.3, "F": -0.83}, "mean_basin_volumes_Å3": {"Sn": 22.7, "O": 15.3, "F": 14.6}}, "ground_state": {"method": "r²SCAN+rVV10", "program": "our DFT code", "energy_above_hull_meV_per_atom": 83, "magnetic_order": "none"}, "notes_on_the_results": {"notes": ["The remaining notes are on the crystal's structure and ground state.", "Another structure of this formula, a measured one (COD 2106752) in space group C2/m too but with its atoms arranged differently, lies 68 meV per atom below the crystal."]}, "run_times": {"this_property": ["Our DFT code, r²SCAN+rVV10 single point with Bader charges (10 atoms, 240 k-points): 8 s on 16 vCPUs (AMD EPYC)."]}}